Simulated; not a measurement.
{"step": "Rh(CH2CHCH2)(CO)2* → Rh(CH2CHCH)(CO)2* + H*", "covered_by": "H*, 8 in the cell, or 7.9 a nm²", "face": "RhAl(110)", "about": "Part of a network of reactions for the thermal atomic layer deposition of RhAl on itself. The slab was cut from the crystal at rev-vdW-DF2's lattice (a = 2.990 Å), and is 6.4 Å thick, with its lowest 50% of atoms held and Al and Rh outermost. In rev-vdW-DF2 it had the lowest surface energy of 8 endings of 5 low-index faces that aren't polar, each in its smallest cell, at chemical potentials midway between those of the film's equilibria with its two neighbouring solids. In rev-vdW-DF2's tests of this slab with Cl, CO and an adatom, a finer k-mesh than the energies' moved an energy of adsorption by up to 0.04 eV (2.3%), a wider cell (where the site was the same) by 0.009 eV (0.5%), and more held layers by 0.06 eV (3.7%), where the percentages are of those energies' mean size.", "method": "Plane-wave PAW DFT in our DFT code. rev-vdW-DF2 made the structures and vibrations, from starts that learned potentials proposed, and r²SCAN+rVV10, optB88-vdW and RPBE are single points on those structures. optB88-vdW is close kin to rev-vdW-DF2, so their agreement shows little. RPBE has no dispersion, so it binds large fragments too weakly, to the slab and to each other. A star marks what is adsorbed. Energies are electronic, with no zero-point energy unless they say so. PET-MAD ran with D3 dispersion. The slab is Al32Rh32, with its lowest 32 atoms held, in a cell of 1.01 nm² by 25 Å, with a dipole correction. Its k-mesh is 2×2 shifted for structures and 3×3 for energies, which are extrapolated from a Gaussian smearing of 0.2 eV. Each energy had a search for lower electronic states. rev-vdW-DF2's also tested for a magnet, and the other methods have spin only where it found one. In a bond or a structure the slab's atoms are marked (s) and the layer's (l), and z is from the slab's highest atom under the layer alone. Atoms count as bonded within 1.22 times the sum of their covalent radii plus 0.1 Å, and hollows of different stacking aren't told apart. Wavenumbers are with the slab held still, so by the reduced mass the stretch of a bond to one of its atoms is too low, by up to about half where that atom is much the lighter. The layer is held still too, so the stretch of a heavy atom's bond to one of its light atoms can be several times too low. The layer's copies are spectators, and whatever the equation names is added to them. Every structure has that same count, which stay whole on the slab but are arranged anew, and its energy is taken against the layer alone, as its own search arranged it, which needn't be the lowest way. What is added can squeeze the spectators into the rest of a small cell, which can cost more than on a wide face at this coverage. Only a metal atom that is added, bare or in a complex, may bond to spectators, and not if one of its ligands is their like. Any other bond to one counts as another species, and so as another step. Whether such a layer would form, or last at a process's temperature, isn't tested here. Each reactant and product is at its lowest found, in a cell of its own with the whole layer. But Rh(CH2CHCH2)(CO)2* was sought by landing the free molecule, so a lower form may lie behind a barrier. A path may pass through such a form, and the values still count from the given one.", "the_layer_alone_in_rev-vdW-DF2": {"copies_by_their_bonds": {"H to 1 Al and 2 Rh": 8}}, "search": "The learned potential PET-MAD began 18 scans and 40 guesses with the bonds half made, tried tops in 64 further arrangements of the spectators, and refined the lowest. DFT tried 3 of its lowest paths, and a lower one may exist. Moves between sites, of the spectators too, are taken to be faster than the step.", "known_errors": ["Against 15 barriers of small molecules on Ru, Rh, Ir and NiAl, derived from measurements (three are those of functionals that match molecular beams, one of them RPBE), the mean absolute error was 0.41 eV (46% of the mean size) in rev-vdW-DF2, 0.50 (55%) in r²SCAN+rVV10, 0.35 (39%) in optB88-vdW and 0.16 (18%) in RPBE. On average rev-vdW-DF2 put the 7 from the gas 0.56 eV (77%) too low, the 5 splittings on the surface 0.29 eV (31%) too low and the 3 recombinations 0.28 eV (22%) too high. In rev-vdW-DF2, 29 differences between them of over 0.2 eV (0.87 on average) were 58% off, and 86% had the right sign. So rev-vdW-DF2 missed our pass mark (0.2 eV and 25%, with differences under 50% off and 85% right in sign). RPBE met it. Trends between faces are barely tested. No measured case had a halogen, a precursor or a large ligand, or was on Mo or a silicide.", "In all 26 whole reactions that were checked against tabulated enthalpies (of metal halides, carbonyls and RuO₄), all four methods put the way from the gaseous precursor to the film too far uphill, by a mean 1.6 to 1.9 eV a molecule (47% to 57% of the mean size). Their spread doesn't show this error, and how it's shared among the steps is unknown.", "That check is of clean faces. Among spectators only two values were checked, water's binding among O on Ru and CO's barrier to burning among O on Rh (with 0.44 of a layer, against the measured 0.5), and the mean absolute error was 0.18 eV (20% of the mean size) in rev-vdW-DF2, 0.33 (37%) in r²SCAN+rVV10, 0.18 (21%) in optB88-vdW and 0.27 (30%) in RPBE. These are too few for a pass.", "A lower arrangement may exist. A fragment that is no step's reactant has seldom had such a start.", "Of 161 random states and tops on covered faces, a search twice as long from another seed found one lower by over 0.1 eV for 29 (18%), by 1.12 eV at most, and only a higher one for 25. It found one for 1 of the 2 that had none.", "In 14 random cases with no spin in the narrower cells, VASP's r²SCAN+rVV10 gave the saddles' heights over their two ends within 0.008 eV of this program's on average (1.0% of their mean size), and 0.04 eV at worst."], "outcome": "The top is a saddle that was converged on DFT's forces, with a negative curvature along its mode. DFT relaxations from its two sides gave the structures before and after it. Those could stop at 0.05 eV/Å, so either may be a shelf and no true minimum.", "top_above_the_reactants_eV": {"covered": {"rev-vdW-DF2": 1.76, "r²SCAN+rVV10": 1.82, "optB88-vdW": 1.82, "RPBE": 2.01, "range": "0.25 eV, 13% of their mean size (0.06 eV without RPBE)"}, "clean": {"rev-vdW-DF2": 1.09, "r²SCAN+rVV10": 1.1, "optB88-vdW": 1.19, "RPBE": 1.35}}, "top_above_the_free_molecule_eV": {"covered": {"rev-vdW-DF2": -0.47, "r²SCAN+rVV10": -0.76, "optB88-vdW": -0.42, "RPBE": 1.38, "range": "2.14 eV, 283% of their mean size (0.34 eV without RPBE)", "signs": "differ, but only by RPBE's"}, "clean": {"rev-vdW-DF2": -1.87, "r²SCAN+rVV10": -2.23, "optB88-vdW": -1.7, "RPBE": -0.12}}, "rise_of_the_top_from_the_clean_face_eV": {"rev-vdW-DF2": 1.4, "r²SCAN+rVV10": 1.47, "optB88-vdW": 1.29, "RPBE": 1.51, "range": "0.22 eV, 16% of their mean size (0.18 eV without RPBE)", "signs": "agree"}, "entrance": "PET-MAD pressed the molecule through the layer onto the slab and lifted it off in several ways, and DFT relaxed only the highest point of the lowest one or two, with the height of its centre held and springs that keep its bonds from stretching far, which can raise it. A point whose layer then moved by over 0.8 Å is passed over, so the easiest way in may be lower. It lay 3.7 Å from the slab, and at -0.39 eV against the free molecule in rev-vdW-DF2. So no clear barrier over the gas was seen, but the potential may hide one further in.", "rates": {"about": "By transition-state theory, at kT/h over the highest in free energy of the top and the two sides, with no tunnelling, diffusion or count of equivalent paths. Where two fragments meet, a constant is per site, and is to be multiplied by both coverages. The adsorbate's atoms vibrate harmonically on a rigid slab, with imaginary modes and those under 50 cm⁻¹ raised to that, which understates the entropy of what is loosely bound. They leave out the layer's own vibrations and the entropy of its arrangements. The products apart have no energy here, so no rise to them is counted.", "°C": [200, 300, 400], "forward": {"rev-vdW-DF2_zero_point_change_to_the_top_eV": -0.19, "rev-vdW-DF2_prefactor_over_the_top_at_300_°C_per_s": "1.0e+13", "log10_rate_constant_per_s": {"rev-vdW-DF2": [-3.9, -0.8, 1.3], "r²SCAN+rVV10": [-4.4, -1.3, 0.9], "optB88-vdW": [-4.4, -1.3, 0.9], "RPBE": [-6.5, -3.0, -0.6], "range": [2.6, 2.2, 1.9], "range_without_RPBE": [0.5, 0.5, 0.4]}}, "from_the_gas": {"about": "Of an ideal gas that is trapped at every collision, and then either leaves or takes this step, on 15 sites a nm². It assumes a free way to where the path begins, which may be a ready hole in the layer, so the real chance may be orders of magnitude lower.", "collisions_per_site_and_s_at_10_Pa": [5700.0, 5200.0, 4800.0], "log10_chance_per_collision_if_the_way_in_is_free": {"rev-vdW-DF2": [-0.1, -0.7, -1.2], "r²SCAN+rVV10": [0.0, 0.0, 0.0], "optB88-vdW": [-0.4, -1.1, -1.6], "RPBE": [-19.3, -16.8, -15.1], "range": [19.3, 16.8, 15.1], "range_without_RPBE": [0.4, 1.1, 1.6]}}}, "in_rev-vdW-DF2": {"apart": {"Rh(CH2CHCH2)(CO)2*": "Rh to 1 Al and 2 Rh; C to 1 Rh (×2)", "H*": "H to 1 Rh"}, "along_the_path": {"before": {"eV_against_the_top_on_the_structures_mesh": -1.6, "parting_C7–H9_Å": 1.09, "bonded": "Rh to 1 Al and 2 Rh; C to 1 Rh (×2)"}, "top": {"eV_against_the_top_on_the_structures_mesh": 0.0, "parting_C7–H9_Å": 1.67, "bonded": "Rh to 1 Al and 2 Rh; C to 1 Rh (×3); H to 1 Rh"}, "after": {"eV_against_the_top_on_the_structures_mesh": -0.38, "parting_C7–H9_Å": 2.47, "bonded": "Rh to 1 Al and 2 Rh; C to 1 Al and 1 Rh; H to 1 Al and 1 Rh; C to 1 Rh"}}, "at_the_top": {"bonds_to_the_slab_Å": {"Rh1–Al(s)": [2.38], "Rh1–Rh(s)": [2.81, 2.84], "C7–Rh(s)": [2.19], "H9–Rh(s)": [1.62], "C10–Rh(s)": [1.99], "C12–Rh(s)": [2.22]}, "own_bonds_Å": {"Rh1–C2": 2.25, "Rh1–C5": 2.2, "C2–C5": 1.41, "Rh1–C7": 2.35, "C5–C7": 1.43, "Rh1–C10": 2.05, "C10–O11": 1.18, "Rh1–C12": 1.96, "C12–O13": 1.18}, "bader_charge_e": -0.96, "bader_charges_e": {"Rh1": -0.04, "C2": -0.12, "C5": -0.06, "C7": -0.33, "C10": 0.81, "O11": -1.1, "C12": 0.8, "O13": -1.11}, "work_function_eV": {"the_layer_alone": 4.93, "with_it": 4.69}, "wavenumbers_cm-1": "792i 57 66 70 75 97 143 166 208 221 230 288 302 351 370 373 405 420 434 438 495 565 695 825 872 945 964 1122 1202 1216 1383 1463 1791 1817 1863 2994 3036 3039 3134", "to_the_nearest_spectators_Å": ["H6–H(l) 2.22", "H9–H(l) 2.59", "O13–H(l) 2.96"], "structure_Å": "Rh1 0.00 0.00 2.04; C2 0.91 -0.67 3.99; H3 1.46 0.04 4.61; H4 0.01 -1.11 4.43; C5 1.57 -1.28 2.90; H6 2.57 -0.92 2.64; C7 0.91 -2.17 2.00; H8 0.11 -2.78 2.45; H9 2.16 -3.19 1.57; C10 -1.96 -0.61 2.01; O11 -2.61 -0.81 2.97; C12 -0.40 1.92 2.21; O13 -0.66 2.81 2.93; Al(s) 0.80 -0.54 -0.14; Rh(s) -1.91 -0.57 0.02; Rh(s) -0.21 1.93 0.00; Rh(s) 1.62 -2.93 0.07; H(l) 4.28 -0.77 1.23; H(l) 4.11 -4.86 1.20; H(l) -2.74 4.14 1.30"}}, "run_times": ["a search for a fragment's layers with the learned potential PET-MAD (88 atoms): 1,037 s on 16 vCPUs (AMD EPYC).", "anneals by molecular dynamics, and relaxations with a learned potential, and not DFT (72 atoms): 106 s on one shared H100.", "relaxations with a learned potential, and not DFT (72 atoms): 1 s on one shared H100.", "rev-vdW-DF2 relaxation of a slab in our DFT code, 4 runs (72 atoms): 29 to 36 s each on 16 vCPUs (AMD EPYC).", "rev-vdW-DF2 single point on a slab in our DFT code, with a search for lower electronic states, 4 runs (72 to 85 atoms): 13 to 444 s each on 16 vCPUs (AMD EPYC, Intel Xeon).", "a search for a fragment's poses with the learned potential PET-MAD (77 atoms): 790 s on 16 vCPUs (AMD EPYC).", "a search for a step's saddles with the learned potential PET-MAD, 2 runs (77 to 85 atoms): 624 to 989 s each on 16 vCPUs (AMD EPYC).", "a search for a fragment's poses among spectators with the learned potential PET-MAD (85 atoms): 592 s on 16 vCPUs (AMD EPYC).", "rev-vdW-DF2 search for a saddle and its ends in our DFT code, with the learned potential PET-MAD choosing the steps (85 atoms): 623 s on 16 vCPUs (AMD EPYC).", "r²SCAN+rVV10 single point on a slab in our DFT code, with a search for lower electronic states, 2 runs (72 to 85 atoms): 85 to 152 s each on 16 vCPUs (AMD EPYC, Intel Xeon).", "optB88-vdW single point on a slab in our DFT code, with a search for lower electronic states, 2 runs (72 to 85 atoms): 35 to 79 s each on 16 vCPUs (AMD EPYC, Intel Xeon).", "RPBE single point on a slab in our DFT code, with a search for lower electronic states, 2 runs (72 to 85 atoms): 35 to 44 s each on 16 vCPUs (Intel Xeon).", "rev-vdW-DF2 force constants of an adsorbate by finite differences in our DFT code, 3 runs (85 atoms): 263 to 1,142 s each on 16 vCPUs (AMD EPYC, Intel Xeon)."]}